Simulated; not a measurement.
{"formula": "C5H14Cl4N3Sb", "space_group": "P-1", "property": "Bader charges", "method": {"name": "r²SCAN+rVV10, with Bader's analysis of the density", "program": "our DFT code", "known_error": "In our tests on over 100 crystals, our DFT code's and VASP's mean charges of an element differed by 0.01 e in the median, and by about 0.3 e at most, in perchlorates, where our DFT code's match a calculation with all the electrons."}, "notes": ["Sites are numbered by element in the order of the structure's list, and are given only where an element's atoms differ by 0.05 e or more.", "A Bader charge is not an oxidation state: in a salt it's usually smaller, and in an alloy it also counts how the atoms share the space.", "Our own script averages the atoms' charges, and gives any maximum of the density on a bond between two like atoms of a non-metal or metalloid to those atoms.", "The values leave out spin–orbit coupling.", "The remaining notes are on the crystal's structure and ground state.", "In a crystal of molecules, the gap in r²SCAN+rVV10 was typically 35 to 45% narrower than by G₀W₀ in our tests.", "With spin–orbit coupling a gap in r²SCAN+rVV10 is usually too narrow, so it needn't be nearer the real one than the gap without."], "structure": {"cell": {"a": 7.745, "b": 8.792, "c": 10.295, "alpha": 100.89, "beta": 104.56, "gamma": 104.03}, "sites": [["N", "2i", 0.0299, 0.0819, 0.2673], ["N", "2i", 0.0912, 0.8738, 0.1299], ["N", "2i", 0.1813, 0.1756, 0.8048], ["H", "2i", 0.0302, 0.6432, 0.1688], ["H", "2i", 0.0657, 0.8662, 0.7099], ["H", "2i", 0.0749, 0.6474, 0.0069], ["H", "2i", 0.1639, 0.1538, 0.2966], ["H", "2i", 0.1708, 0.0627, 0.6025], ["H", "2i", 0.2367, 0.9287, 0.9925], ["H", "2i", 0.1915, 0.0974, 0.088], ["H", "2i", 0.2315, 0.3265, 1.0042], ["H", "2i", 0.2602, 0.725, 0.1674], ["H", "2i", 0.3561, 0.2454, 0.6894], ["H", "2i", 0.299, 0.4299, 0.8833], ["H", "2i", 0.3688, 1.0211, 0.1703], ["H", "2i", 0.3677, 0.0632, 0.7361], ["H", "2i", 0.4324, 0.3117, 0.9585], ["Sb", "2i", 0.3123, 0.5916, 0.5634], ["C", "2i", 0.0196, 0.0743, 0.802], ["C", "2i", 0.1134, 0.7121, 0.1166], ["C", "2i", 0.2304, 0.9874, 0.0938], ["C", "2i", 0.2737, 0.1332, 0.7025], ["C", "2i", 0.2908, 0.3196, 0.919], ["Cl", "2i", 0.0481, 0.6908, 0.4507], ["Cl", "2i", 0.3009, 0.7232, 0.7969], ["Cl", "2i", 0.3466, 0.4556, 0.2957], ["Cl", "2i", 0.4817, 0.1628, 0.4482]], "relaxed_in": "r²SCAN+rVV10", "starting_structure": "a measured one from the Crystallography Open Database"}, "values": {"mean_charges_e": {"N": -1.29, "H": 0.12, "Sb": 1.68, "C": 0.61, "Cl": -0.63}, "charges_of_unlike_sites_e": {"H1": 0.08, "H2": 0.48, "H3": 0.04, "H4": 0.48, "H5": 0.07, "H6": 0.05, "H7": 0.05, "H8": 0.07, "H9": 0.05, "H10": 0.07, "H11": 0.05, "H12": 0.06, "H13": 0.04, "H14": 0.05, "C1": 1.78, "C2": 0.33, "C3": 0.32, "C4": 0.32, "C5": 0.33, "Cl1": -0.63, "Cl2": -0.64, "Cl3": -0.68, "Cl4": -0.58}, "mean_basin_volumes_Å3": {"N": 12.6, "H": 6.0, "Sb": 20.8, "C": 8.2, "Cl": 32.4}}, "ground_state": {"method": "r²SCAN+rVV10", "program": "our DFT code", "energy_above_hull_meV_per_atom": 162, "magnetic_order": "none"}, "run_times": {"this_property": ["Our DFT code, r²SCAN+rVV10 single point with Bader charges (54 atoms, 72 k-points): 40 s on 16 vCPUs (Intel Xeon)."]}}